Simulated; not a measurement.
{"material": "In₂Se₃-oct on MoS₂", "family": "stacked monolayers of unlike semiconductors", "design": {"first": "MoS2", "second": "In2Se3-oct"}, "what": "The band offsets of one monolayer on another. The barrier for an electron is the second sheet's conduction edge less the first's, and for a hole the first's valence edge less the second's. Where a sheet's two faces are of different elements, the one named last faces the other sheet. A polar sheet's free structure may be given either way up. No sheet's stability was tested. Structures are Cartesian, in Å.", "method": "Each free sheet is relaxed in r²SCAN+rVV10 within its structure type, after a rough relaxation in PBEsol. Its band edges against the vacuum are HSE06's, with r²SCAN's shift by spin–orbit coupling. A slightly strained common cell, relaxed in r²SCAN+rVV10, adds the dipole that joining makes. It stands for a twisted or incommensurate stack, on which the spacing and binding depend. The sheets' mixing of states and screening of each other are left out, as are excitons, and an alloy is one ordered cell. All is in VASP, without spin polarisation.", "check_against_measurements": {"summary": "No barrier for electrons was scored against a measurement in this family. Five between dichalcogenides of Mo, W or Pt were missed by 0.07 eV on average (Baranowski 2017, Li 2021, Catanzaro 2023, Zhao 2024, Zhang 2025). The one that was found for another sheet, from MoS₂ into BN, is converted from two measurements for holes that disagree (Xing 2020, Huberich 2026), and the calculation is 1.3 eV under their mean. The barrier for holes failed its check, mostly through doubtful measurements that it missed by up to 2.8 eV, as from WSe₂ into SnS₂ (Zribi 2019). It was 0.4 to 0.5 eV too small into BN from three dichalcogenides (Ulstrup 2019, Sushko 2020, Magorrian 2022), and 0.4 too large from MoSe₂ into PbI₂ (Xiao 2020). From WS₂ into GaS it is 0.97 eV, against 0.58 for stoichiometric GaS and 0.92 for a sulphur-poor film (Lu 2021). The least change below is a guess from those misses. No binding energy was checked.", "properties": {"barrier for electrons": {"bar": "unchecked", "least_change_taken_as_resolved": "0.6 eV"}}, "failed": {"barrier for holes": "an error in a change of 1.12 eV, against a bar of 0.35 and 1.07 for predicting no change, mostly through three doubtful measurements among nine"}}, "caution": "Some of these results are doubtful; see the notes after them.", "first": {"name": "MoS2", "formula": "MoS2", "structure_type": "trigonal prisms, like MoS₂", "edges_against_the_facing_vacuum_eV": {"r2SCAN": {"valence": -6.111, "conduction": -4.344}, "HSE06": {"valence": -6.361, "conduction": -4.207}, "HSE06_with_spin_orbit_shift": {"valence": -6.286, "conduction": -4.212}}, "edges_in_this_cell's_zone": ["K", "K"], "gap_eV": 2.074, "least_direct_gap_eV": 2.074, "vacuum_rise_from_far_to_facing_side_eV": 0.0, "before_relaxing": {"symbols": ["S", "Mo", "S"], "cell": [[3.1571, 0.0, 0.0], [-1.57855, 2.734129, 0.0], [0.0, 0.0, 17.153204]], "positions": [[-0.0, 1.822753, 7.0], [0.0, 0.0, 8.576602], [-0.0, 1.822753, 10.153204]]}, "relaxed": {"symbols": ["S", "Mo", "S"], "cell": [[3.174149, 0.0, 0.0], [-1.587075, 2.748894, 0.0], [0.0, 0.0, 17.111484]], "positions": [[-0.0, 1.832596, 7.0], [-0.0, 0.0, 8.555742], [-0.0, 1.832596, 10.111484]]}}, "second": {"name": "In2Se3-oct", "formula": "In2Se3", "structure_type": "the polar α form, whose octahedral In is nearer the other sheet for oct, and whose tetrahedral In for tet", "edges_against_the_facing_vacuum_eV": {"r2SCAN": {"valence": -6.705, "conduction": -5.499}, "HSE06": {"valence": -6.989, "conduction": -5.432}, "HSE06_with_spin_orbit_shift": {"valence": -6.934, "conduction": -5.43}}, "edges_in_this_cell's_zone": ["Γ", "Γ"], "gap_eV": 1.504, "least_direct_gap_eV": 1.504, "vacuum_rise_from_far_to_facing_side_eV": 1.433, "before_relaxing": {"symbols": ["Se", "In", "Se", "In", "Se"], "cell": [[4.0348, 0.0, 0.0], [-2.0174, 3.494239, 0.0], [0.0, 0.0, 20.217328]], "positions": [[0.0, 0.0, 7.0], [0.0, 2.329493, 8.199109], [0.0, 2.329493, 10.819109], [2.0174, 1.164746, 12.018218], [0.0, 0.0, 13.217328]]}, "relaxed": {"symbols": ["Se", "In", "Se", "In", "Se"], "cell": [[4.032916, 0.0, 0.0], [-2.016458, 3.492607, 0.0], [0.0, 0.0, 20.744168]], "positions": [[0.0, 0.0, 7.0], [-0.0, 2.328405, 8.237844], [-0.0, 2.328405, 10.748834], [2.016458, 1.164202, 12.42927], [0.0, 0.0, 13.744168]]}}, "alignment": "type II, with electrons in In₂Se₃-oct and holes in MoS₂, 0.94 eV apart", "barriers_from_first_into_second_eV": {"electron": -1.136, "hole": 0.567}, "stack": {"principal_strains": [[-0.0196, -0.0196], [0.0208, 0.0208]], "spacing_A": 3.409, "rigid_binding_meV_per_A2": 15.43, "rise_of_second_sheet_by_the_dipole_eV": 0.082, "before_relaxing": {"symbols": ["S", "Mo", "S", "S", "Mo", "S", "S", "Mo", "S", "S", "Mo", "S", "S", "Mo", "S", "S", "Mo", "S", "S", "Mo", "S", "Se", "In", "Se", "In", "Se", "Se", "In", "Se", "In", "Se", "Se", "In", "Se", "In", "Se", "Se", "In", "Se", "In", "Se"], "cell": [[8.233596, 0.0, 0.0], [-4.116796, 7.130503, 0.0], [0.0, 0.0, 27.194652]], "positions": [[3.528684, 0.679096, 7.0], [5.293026, 1.018643, 8.555742], [3.528684, 0.679096, 10.111484], [2.940571, 3.735026, 7.0], [4.704913, 4.074573, 8.555742], [2.940571, 3.735026, 10.111484], [0.588114, 1.697739, 7.0], [2.352456, 2.037287, 8.555742], [0.588114, 1.697739, 10.111484], [2.352457, 6.790956, 7.0], [0.0, 0.0, 8.555742], [2.352457, 6.790956, 10.111484], [1e-06, 4.753669, 7.0], [1.764343, 5.093216, 8.555742], [1e-06, 4.753669, 10.111484], [5.88114, 2.716382, 7.0], [-0.588113, 3.05593, 8.555742], [5.88114, 2.716382, 10.111484], [-2.940569, 5.772312, 7.0], [-1.176227, 6.11186, 8.555742], [-2.940569, 5.772312, 10.111484], [-1.748398, 3.735252, 20.194652], [0.310001, 2.546834, 18.956808], [0.310001, 2.546834, 16.445818], [6.485197, 1.358417, 14.765382], [-1.748398, 3.735252, 13.450484], [2.3684, 3.735252, 20.194652], [4.426799, 2.546834, 18.956808], [4.426799, 2.546834, 16.445818], [2.368399, 1.358417, 14.765382], [2.3684, 3.735252, 13.450484], [0.31, 0.17, 20.194652], [-1.748397, 6.112086, 18.956808], [-1.748397, 6.112086, 16.445818], [4.426798, 4.923669, 14.765382], [0.31, 0.17, 13.450484], [4.426798, 0.17, 20.194652], [2.3684, 6.112086, 18.956808], [2.3684, 6.112086, 16.445818], [0.310001, 4.923669, 14.765382], [4.426798, 0.17, 13.450484]]}, "relaxed": {"symbols": ["S", "Mo", "S", "S", "Mo", "S", "S", "Mo", "S", "S", "Mo", "S", "S", "Mo", "S", "S", "Mo", "S", "S", "Mo", "S", "Se", "In", "Se", "In", "Se", "Se", "In", "Se", "In", "Se", "Se", "In", "Se", "In", "Se", "Se", "In", "Se", "In", "Se"], "cell": [[8.233596, 0.0, 0.0], [-4.116796, 7.130503, 0.0], [0.0, 0.0, 27.227002]], "positions": [[3.528077, 0.675679, 7.004008], [5.2908, 1.015205, 8.5837], [3.520474, 0.685716, 10.154196], [2.940876, 3.738434, 7.0], [4.707652, 4.073615, 8.577777], [2.948476, 3.733475, 10.144913], [0.581999, 1.695367, 7.010387], [2.350621, 2.039259, 8.575751], [0.590664, 1.704051, 10.166613], [2.356761, 6.790534, 7.011984], [0.000272, 0.000385, 8.594114], [2.350142, 6.789193, 10.170603], [-0.000932, 4.753128, 7.008895], [1.765693, 5.093361, 8.583873], [0.001902, 4.754293, 10.164247], [5.883186, 2.711634, 7.006192], [-0.590001, 3.055447, 8.587667], [5.873905, 2.709395, 10.158291], [-2.940966, 5.777405, 7.010706], [-1.176934, 6.111935, 8.58629], [-2.9388, 5.767134, 10.167335], [-1.747375, 3.737076, 20.224556], [0.312659, 2.547597, 19.032498], [0.307352, 2.544248, 16.511882], [6.488405, 1.359766, 14.849149], [-1.745762, 3.742335, 13.567188], [2.369316, 3.735624, 20.224697], [4.430562, 2.549065, 19.030801], [4.425863, 2.547192, 16.509263], [2.367468, 1.352606, 14.849591], [2.356524, 3.732194, 13.581385], [0.311675, 0.170656, 20.227002], [-1.745062, 6.115409, 19.032595], [-1.749916, 6.11281, 16.510443], [4.426115, 4.925521, 14.849504], [0.306815, 0.164913, 13.560692], [4.428314, 0.171128, 20.224754], [2.373017, 6.114187, 19.032438], [2.367613, 6.111954, 16.512656], [0.306687, 4.925298, 14.855795], [4.434657, 0.168506, 13.570147]]}}, "notes_on_the_results": {"warnings": ["One barrier is too near zero for this method to settle the type of alignment."]}, "run_times": ["r²SCAN+rVV10 relaxation of a free sheet in VASP, on 10×10 k-points (3 atoms): 214 s on 16 vCPUs (AMD EPYC).", "r²SCAN and HSE06 bands of a free sheet in VASP, on 18×18 k-points (3 atoms): 207 s on 16 vCPUs (AMD EPYC).", "r²SCAN bands of a free sheet with spin–orbit coupling in VASP, on 36×36 k-points (3 atoms): 238 s on 16 vCPUs (AMD EPYC).", "r²SCAN+rVV10 relaxation of a free sheet in VASP, on 8×8 k-points (5 atoms): 721 s on 16 vCPUs (AMD EPYC).", "r²SCAN and HSE06 bands of a free sheet in VASP, on 12×12 k-points (5 atoms): 525 s on 16 vCPUs (Intel Xeon).", "r²SCAN bands of a free sheet with spin–orbit coupling in VASP, on 24×24 k-points (5 atoms): 746 s on 16 vCPUs (AMD EPYC).", "r²SCAN+rVV10 search for the stack's spacing in VASP, on 3×3 k-points (41 atoms): 4,351 s on 16 vCPUs (Intel Xeon).", "r²SCAN+rVV10 relaxation of the stack in VASP, on 3×3 k-points (41 atoms): 3,547 s on 16 vCPUs (AMD EPYC).", "r²SCAN+rVV10 energy and dipole of the stack in VASP, on 3×3 k-points (41 atoms): 993 s on 16 vCPUs (AMD EPYC).", "r²SCAN+rVV10 energy and dipole of the stack's lower sheet in VASP, on 3×3 k-points (21 atoms): 639 s on 16 vCPUs (Intel Xeon).", "r²SCAN+rVV10 energy and dipole of the stack's upper sheet in VASP, on 3×3 k-points (20 atoms): 391 s on 16 vCPUs (AMD EPYC)."]}